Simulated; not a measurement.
{"formula": "NaCuF5", "space_group": "C2/c", "property": "effective masses", "method": {"name": "r²SCAN without spin–orbit coupling or phonons, as the bare bands' conductivity masses, averaged over each edge's carriers at 300 K", "program": "The DFT code and BoltzTraP2 26.3.1", "known_error": "We have no test on magnets, whose masses depend strongly on the functional."}, "notes": ["A carrier's mass is the harmonic mean over directions.", "The distance to the next band is the least at one k-point, among the states within 0.1 eV of the edge.", "The moments are held in their order, which a real crystal may have lost at 300 K. Another order, even of nearly the same energy, can halve or double a heavy mass.", "Values are capped at 50 mₑ. A heavier mass is only rough, and the interpolation's noise can make it far too light.", "Coordinates of k are in the reciprocal axes of the conventional cell.", "The remaining notes are on the crystal's structure and ground state.", "r²SCAN can choose the wrong magnetic order, or give one to a crystal that really has none."], "caution": "Some of these results are doubtful; see the notes after them.", "values": {"electron_mass_mₑ": 1.2, "electron_masses_by_direction_mₑ": {"along c": 0.44, "along b": 8.0, "normal to the bc plane": 36}, "electron_density_of_states_mass_mₑ": 4.0, "effective_density_of_conduction_states_at_300_K_per_cm3": 2e+20, "conduction_bottom_at": "zone-boundary point k = (0, 0, 0.5)", "distance_to_the_next_conduction_band_of_its_spin_eV": 0.1, "hole_mass_mₑ": 0.86, "hole_masses_by_direction_mₑ": {"along c": 0.3, "along b": 10, "normal to the bc plane": "over 50"}, "hole_density_of_states_mass_mₑ": 4.8, "effective_density_of_valence_states_at_300_K_per_cm3": 2.7e+20, "valence_top_at": "zone-boundary point k = (0.5, 0.5, −0.5)", "distance_to_the_next_valence_band_of_its_spin_eV": 0.13}, "structure": {"cell": {"a": 8.756, "b": 6.063, "c": 7.594, "beta": 115.1}, "sites": [["Na", "4e", 0, 0.4663, 0.25], ["Cu", "4a", 0, 0, 0], ["F", "4e", 0, 0.0501, 0.25], ["F", "8f", 0.0456, 0.284, -0.0031], ["F", "8f", 0.2154, 0.0625, 0.6136]], "relaxed_in": "r²SCAN", "starting_structure": "a calculated one from the Alexandria database"}, "ground_state": {"method": "r²SCAN", "program": "dft", "energy_above_hull_meV_per_atom": 30, "magnetic_order": "antiferromagnetic"}, "notes_on_the_results": {"notes": ["Holes, whose edge lies at the zone-boundary point k = (0.5, 0.5, −0.5): 0.30 mₑ along c, 10.3 along b and 68 normal to the bc plane, with a harmonic mean of 0.86. Their density-of-states mass, with all bands and valleys, is 4.82 mₑ. At the edge's own wavevector, the next band of its spin lies 0.22 eV lower. Among the states within 0.1 eV of the edge, that vertical distance falls to about 0.13 eV.", "HSE06 puts the conduction bottom at zone-boundary point k = (1, 0, 0), so the electrons' masses may differ from these.", "The gap of these bands, 0.85 eV, is well under HSE06's, 2.41, but HSE06 can overstate the gaps of such compounds, so either may be the nearer.", "The remaining notes are on the crystal's structure and ground state.", "Without a U, the gap in r²SCAN of a compound with moments on an open d shell can be several times too narrow."]}, "run_times": {"this_property": ["r²SCAN single point with band energies, 5 runs (14 atoms, 245 k-points, spin-polarised): from 30 s (bands at 152 k-points) to 51 s (bands at 320 k-points) on 16 vCPUs (Intel Xeon), summing to 3.1 min.", "BoltzTraP2, band interpolation and Boltzmann transport (14 atoms, 14 bands, 691 irreducible k-points): 14 s on 4 vCPUs (AMD EPYC).", "Together these used 51 vCPU-minutes."]}}